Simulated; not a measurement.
{"reaction": "Rh(CO)3(NO) → Rh(CO)3 + NO", "what": "Loss of NO from tricarbonyl(nitrosyl)rhodium as a neutral molecule, in the gas", "ligands": {"CO": "carbonyl", "NO": "nitrosyl"}, "about": "Each species is calculated as one uncharged molecule in vacuum, in its lowest form found, whatever its form in a real solid, liquid or vapour. Molecules are chosen to fill series, and some have never been made.", "series": ["Loss of NO from M(CO)3(NO) as a neutral molecule, in the gas"], "method": {"program": "The DFT code, in Gaussian basis sets, with all electrons and scalar relativity (X2C).", "structures": "Shapes, conformers and spins were searched with the learned potential OrbMol-v2. The lowest few of each spin were then relaxed in PBE0-D3(BJ), which also gave the harmonic vibrations. That used x2c-TZVPPall on C and H, and the energies' basis on other atoms.", "energies": "Single points on those structures, each with a search for lower electronic states, in x2c-TZVPPall (quadruple zeta from K on) with added diffuse functions, and with no counterpoise correction. Open shells are unrestricted, and so is a singlet where that lowers it. Each species has the spin that is lowest in ωB97M-V, which is the main method. ωB97M(2) is a double hybrid. Its second-order term can fail badly for a partly filled d shell, above all in the first row.", "CCSD(T)": "On restricted Hartree–Fock orbitals, in x2c-TZVPPall, plus MP2's change on going to x2c-QZVPPall with added diffuse functions. Hf to Hg instead have cc-pwCVTZ-PP and cc-pwCVQZ-PP, with core potentials. The valence is correlated, with any shells just under it, and the rest is frozen. It isn't extrapolated to a complete basis.", "thermal_terms": "An ideal gas at 1 bar, of rigid rotors with PBE0-D3(BJ)'s unscaled harmonic vibrations. The entropy of modes under about 100 cm⁻¹ is damped by Grimme's formula. Only one conformer counts, so entropies and free energies of floppy molecules are rough. All the methods share these terms, and the spin–orbit shift.", "charges_and_bond_orders": "Intrinsic charges and spin populations come from the DFT code's own form of intrinsic atomic orbitals, and bond orders are Wiberg–Mayer indices in similar orbitals.", "spin_orbit_coupling": "Its shift is that of self-consistent two-component PBE0, in a triple-zeta basis with spin–orbit core potentials on heavy atoms. A light degenerate radical has its first-order lowering instead, and a free F, Cl or Br atom has its hydride's shift plus that lowering (an atom's from the DFT code's built-in PBE atom)."}, "check_against_measurements": "This reaction counts as unchecked, as the check had too few cases like it. On 25 measured binding enthalpies of neutral ligands (mostly CO on transition metals, and amines and ethers on group 13), ωB97M-V is off by a mean of 13 kJ/mol (12%), and misses the marks that were set beforehand.", "check_of_the_search": "Of 139 random reactions that were searched again, with 2.5 times the effort and other random starts, 0 of 263 species and 2 of 32 saddles came out over 4 kJ/mol lower. The largest fall in a barrier was 41 kJ/mol (13%). The reaction enthalpies moved by a mean of 0.1 kJ/mol (0.04%). That leaves out 1 whose repeat hadn't ended.", "doubts": ["Some of these results are doubtful; see the notes after them."], "products_less_reactants": {"enthalpy_at_298_K_kJ_per_mol": {"ωB97M-V": 110.4, "PBE0-D3(BJ)": 142.2, "r²SCAN-D4": 190.4, "ωB97M(2)": 188.3, "CCSD(T)": 164.1}, "agreement": "The 5 values agree on its sign. They span 80 kJ/mol, or 72% of ωB97M-V's.", "its_parts_kJ_per_mol": {"ωB97M-V electronic energy": 117.7, "spin–orbit shift": -0.6, "PBE0-D3(BJ) zero-point energy": -9.6, "heating to 298 K": 2.9}, "PBE0-D3(BJ)_entropy_at_298_K_J_per_mol_K": 173, "ωB97M-V_Gibbs_energy_at_1_bar_kJ_per_mol": {"298 K": 59, "500 K": 22, "700 K": -14}, "D3(BJ)_dispersion's_part_of_PBE0's_value_kJ_per_mol": 6.6}, "the_broken_bond_in_PBE0-D3(BJ)": {"ligand": "NO", "distances_Å": {"Rh–N": 1.781}, "bond_order": 1.11, "relaxed_force_constant_N_per_m": 443, "ligand's_intrinsic_charge_e": -0.22, "ligand's_Bader_charge_e": -0.26, "electronic_energy_to_part_the_unrelaxed_fragments_kJ_per_mol": 254, "their_relaxation_afterwards_kJ_per_mol": {"the rest": -104, "the ligand": 0}}, "ceilings_on_the_rate": {"method": "A rough ceiling, as no path was searched: the equilibrium constant, times the rate at which the two products would rejoin if every collision of hard spheres 5 Å across did so, and at most kT/h. A barrier to rejoining, a change of spin or the need to line up makes the real rate lower, perhaps by powers of ten. It's the forward rate alone, in the high-pressure limit, so a small molecule at a reactor's pressure can be far slower, and a surface far faster. The rates aren't checked against measurements, and an error of 10 kJ/mol changes one 8-fold at 300 °C. The methods share their entropies, whose error can be tenfold too, and isn't in the spread.", "200 °C": {"log10_of_the_rate_per_s": {"ωB97M-V": 6.9, "PBE0-D3(BJ)": 3.4, "r²SCAN-D4": -1.9, "ωB97M(2)": -1.7, "CCSD(T)": 1.0}, "spread_across_methods_in_powers_of_ten": 8.8, "in_ωB97M-V": {"set_by": "the products' parting", "ΔH_kJ_per_mol": 109, "log10_of_the_prefactor_of_exp(−ΔH/RT)_per_s": 19.0}}, "300 °C": {"log10_of_the_rate_per_s": {"ωB97M-V": 9.0, "PBE0-D3(BJ)": 6.1, "r²SCAN-D4": 1.8, "ωB97M(2)": 1.9, "CCSD(T)": 4.1}, "spread_across_methods_in_powers_of_ten": 7.3, "in_ωB97M-V": {"set_by": "the products' parting", "ΔH_kJ_per_mol": 109, "log10_of_the_prefactor_of_exp(−ΔH/RT)_per_s": 18.9}}, "400 °C": {"log10_of_the_rate_per_s": {"ωB97M-V": 10.5, "PBE0-D3(BJ)": 8.1, "r²SCAN-D4": 4.3, "ωB97M(2)": 4.5, "CCSD(T)": 6.4}, "spread_across_methods_in_powers_of_ten": 6.2, "in_ωB97M-V": {"set_by": "the products' parting", "ΔH_kJ_per_mol": 108, "log10_of_the_prefactor_of_exp(−ΔH/RT)_per_s": 18.9}}}, "species": [{"species": "Rh(CO)3(NO)", "name": "tricarbonyl(nitrosyl)rhodium", "formula": "C3NO4Rh", "spin": "singlet", "starts_relaxed": {"by the learned potential": 16, "by DFT, until clearly higher": 2}, "in_PBE0-D3(BJ)": {"bonds_to_the_centre": [{"ligand": "CO", "count": 3, "distances_Å": {"Rh–C": 1.951}, "bond_order": 0.66, "relaxed_force_constant_N_per_m": 179, "ligand's_intrinsic_charge_e": -0.15}, {"ligand": "NO", "count": 1, "distances_Å": {"Rh–N": 1.781}, "bond_order": 1.11, "relaxed_force_constant_N_per_m": 443, "ligand's_intrinsic_charge_e": -0.22}], "angles_degrees": {"C–Rh–C": [99], "C–Rh–N": [119]}, "centre's_charge_e": {"intrinsic": 0.65, "Bader": 0.57}, "dipole_moment_D": 0.07, "highest_filled_level_eV": -7.19, "orbital_gap_eV": 5.0, "zero_point_energy_kJ_per_mol": 82.4, "entropy_at_298_K_J_per_mol_K": 417, "strongest_harmonic_infrared_bands_[cm⁻¹,km/mol]": [[395, 90], [603, 109], [1929, 1540], [2132, 1882], [2189, 231]], "atoms_Å": "Rh 0.000 0.000 0.000; C -1.302 0.198 -1.440; O -2.057 0.285 -2.280; C -0.913 1.056 1.363; O -1.441 1.648 2.173; C 1.295 1.335 -0.588; O 2.069 2.091 -0.926; N 0.584 -1.630 0.417; O 0.963 -2.677 0.684"}}, {"species": "Rh(CO)3", "name": "tricarbonylrhodium", "formula": "C3O3Rh", "spin": "doublet", "⟨S²⟩_in_ωB97M-V": 0.755, "starts_relaxed": {"by the learned potential": 16, "by DFT, until clearly higher": 5}, "in_PBE0-D3(BJ)": {"bonds_to_the_centre": [{"ligand": "CO", "count": 2, "distances_Å": {"Rh–C": 1.935}, "bond_order": 0.8, "relaxed_force_constant_N_per_m": 206, "ligand's_intrinsic_charge_e": -0.08}, {"ligand": "CO", "count": 1, "distances_Å": {"Rh–C": 1.863}, "bond_order": 0.96, "relaxed_force_constant_N_per_m": 273, "ligand's_intrinsic_charge_e": -0.06}], "angles_degrees": {"C–Rh–C": [97, 165]}, "centre's_charge_e": {"intrinsic": 0.23, "Bader": 0.35}, "centre's_intrinsic_spin_population": 0.51, "dipole_moment_D": 0.52, "highest_filled_level_eV": -6.13, "orbital_gap_eV": 2.84, "zero_point_energy_kJ_per_mol": 60.7, "entropy_at_298_K_J_per_mol_K": 379, "strongest_harmonic_infrared_bands_[cm⁻¹,km/mol]": [[398, 69], [471, 41], [522, 52], [2106, 1930], [2118, 750]], "atoms_Å": "Rh 0.000 0.000 0.000; C 0.582 -1.647 -0.833; O 0.874 -2.673 -1.221; C -0.375 1.849 0.430; O -0.649 2.891 0.788; C -0.773 -0.759 1.516; O -1.245 -1.223 2.441"}}, {"species": "NO", "name": "nitric oxide", "formula": "NO", "smiles": "[N]=O", "spin": "doublet", "⟨S²⟩_in_ωB97M-V": 0.753}], "notes_on_the_results": {"doubts": ["ωB97M-V's reaction energy is 54 kJ/mol below CCSD(T)'s 171 (both electronic), so the main value is unsure."]}, "run_times": ["search over shapes, conformers and spins, with the learned potential OrbMol-v2, 3 runs (2 to 9 atoms): 11 to 32 s each on 4 vCPUs (AMD EPYC).", "PBE0-D3(BJ) relaxations and vibrations, in the DFT code, 3 runs (2 to 9 atoms): 6 to 784 s each on 4 vCPUs (AMD EPYC).", "single points in four functionals, with PBE0's charges and bond orders, in the DFT code, 3 runs (2 to 9 atoms): 8 to 136 s each on 4 vCPUs (AMD EPYC).", "PBE0 single points without and with spin–orbit coupling, in the DFT code, 3 runs (2 to 9 atoms): 4 to 39 s each on 4 vCPUs (AMD EPYC).", "CCSD(T) in a triple-zeta basis, and MP2 in a quadruple-zeta one, in the DFT code, 2 runs (7 to 9 atoms): 163 to 265 s each on 16 vCPUs (AMD EPYC).", "CCSD(T) in a triple-zeta basis, and MP2 in a quadruple-zeta one, in the DFT code (2 atoms): 4 s on 4 vCPUs (AMD EPYC).", "PBE0-D3(BJ) single points of the two unrelaxed fragments, in the DFT code (7 atoms): 15 s on 4 vCPUs (AMD EPYC)."]}